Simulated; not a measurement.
{"formula": "La8IrGa3", "space_group": "P6_3mc", "property": "relaxed structure and formation energy", "method": {"name": "r²SCAN", "program": "dft", "known_error": "On alloys and other crystals with few anions or none in our tests, it missed measured formation enthalpies by 0.05 eV per atom and volumes by 1.5% on average. Its competing phases and elements may have used any of our builds. Put on one zero, their energies agreed within 0.13 meV per atom in nine of ten, but about one magnetic run in fifty ended in another state."}, "notes": ["The values with spin–orbit coupling rest on a further run, with no atom moved. All the others leave it out.", "The hull is built from a list of measured and predicted phases of these elements, in the same method. Most of those were relaxed by a learned potential and then loosely by DFT, which in a few left the potential's cell as it was.", "In our tests the cohesive energies of 22 transition metals missed by 0.4 eV per atom on average, and a compound carries its elements' errors in proportion.", "The states at the Fermi level are averaged over about 0.1 eV.", "A label such as La1 counts that element's sites, in the structure's order.", "The formation energy is relative to double hcp La, fcc Ir and α-Ga.", "Our list of phases has no other structure of this formula, so none was compared."], "values": {"formation_energy_eV_per_atom": -0.558, "energy_above_hull_meV_per_atom": 0, "cohesive_energy_eV_per_atom": 4.48, "band_gap_eV": 0.0, "states_at_fermi_level_per_eV_per_atom": 0.53, "unenhanced_sommerfeld_coefficient_mJ_per_K2_per_mol_of_atoms": 1.26, "density_g_per_cm3": 6.93, "volume_Å3_per_atom": 30.19, "magnetic_order": "none", "formation_energy_with_spin_orbit_eV_per_atom": -0.555, "band_gap_with_spin_orbit_eV": 0.0, "states_at_fermi_level_with_spin_orbit_per_eV_per_atom": 0.54, "dimensions_of_bonding": 3, "is_polar": true, "nearest_neighbours_Å": {"La–Ir": 2.8, "La–Ga": 3.07, "La–La": 3.31}, "neighbours": {"La1": "8 La (3 at 3.31, 3 at 3.85 and 2 at 3.91 Å) and 6 Ga (3 at 3.44 and 3 at 3.70 Å)", "La2": "1 Ir at 2.80 Å, 3 Ga at 3.15 Å and 9 La (3 at 3.72, 3 at 3.82 and 3 at 3.83 Å)", "La3": "1 Ir at 3.06 Å, 3 Ga (2 at 3.07 and 1 at 3.18 Å) and 7 La at 3.31 to 3.85 Å", "La4": "1 Ir at 2.94 Å, 4 Ga (2 at 3.43 and 2 at 3.87 Å) and 8 La at 3.69 to 3.87 Å", "Ir": "7 La (1 at 2.80, 3 at 2.94 and 3 at 3.06 Å)", "Ga": "10 La at 3.07 to 3.87 Å"}, "lowest_mixture_of_other_formulas": [{"formula": "La5Ga3", "space_group": "P4/ncc", "share_of_atoms": 0.583, "formation_energy_eV_per_atom": -0.557, "structure_is_from": "the Materials Project"}, {"formula": "La5Ir2", "space_group": "C2/c", "share_of_atoms": 0.292, "formation_energy_eV_per_atom": -0.608, "structure_is_from": "the Materials Project"}, {"formula": "La3Ga", "space_group": "P2_1/c", "share_of_atoms": 0.125, "formation_energy_eV_per_atom": -0.38, "structure_is_from": "our own calculations"}], "energy_above_that_mixture_meV_per_atom": -8}, "structure": {"cell": {"a": 10.347, "c": 7.815}, "sites": [["La", "2a", 0, 0, 0], ["La", "2b", "1/3", "2/3", 0.0942], ["La", "6c", 0.1659, 0.8341, 0.8133], ["La", "6c", 0.458, 0.542, 0.4909], ["Ir", "2b", "1/3", "2/3", 0.7358], ["Ga", "6c", 0.1665, 0.8335, 0.2199]], "relaxed_in": "r²SCAN", "before_relaxation": {"source": "a guess, made by putting other elements into a known structure and scaling its cell", "space_group": "P6_3mc", "cell": {"a": 10.572, "c": 7.205}, "sites": [["La", "2a", 0, 0, 0], ["La", "2b", "1/3", "2/3", 0.0977], ["La", "6c", 0.1771, 0.8229, 0.7792], ["La", "6c", 0.4644, 0.5356, 0.4861], ["Ir", "2b", "1/3", "2/3", 0.7111], ["Ga", "6c", 0.1634, 0.8366, 0.2383]]}}, "notes_on_the_results": {"notes": ["DFT reaches this structure both by itself and after a learned potential has taken the relaxation's first steps. No distortion of lower symmetry was looked for, except any that an order of spins or orbitals brings, so the crystal may be unstable against one.", "No lower state came from starting with parallel or opposed spins."]}, "run_times": {"relaxation_and_ground_state": ["The learned potential PET-MAD, first guess at the structure, which DFT may not use (24 atoms): 14 s on 4 vCPUs (Intel Xeon).", "r²SCAN single point, 3 runs (24 atoms): from 54 s (80 k-points, light settings) to 3.5 min (36 k-points, spin-polarised) on 4 vCPUs (Intel Xeon), summing to 6.7 min.", "r²SCAN single point, 12 runs: from 37 s (24 atoms, 80 k-points, spin-polarised, light settings) to 8.6 min (48 atoms, 40 k-points, spin-polarised, light settings) on 16 vCPUs (Intel Xeon), summing to 23 min.", "r²SCAN relaxation, 3 runs (24 atoms): from 37 s (36 k-points, 2 steps) to 72 s (80 k-points, 7 steps) on 16 vCPUs (Intel Xeon), summing to 2.9 min.", "r²SCAN single point with band energies (24 atoms, 80 k-points, bands at 64 k-points): 2.4 min on 16 vCPUs (Intel Xeon).", "r²SCAN single point with density of states (24 atoms, 36 k-points, 288-point k-mesh for the density of states): 33 s on 16 vCPUs (Intel Xeon).", "r²SCAN+SOC single point with density of states (24 atoms, 36 k-points, 288-point k-mesh for the density of states): 5.7 min on 16 vCPUs (Intel Xeon).", "Together these used 9.7 vCPU-hours."]}}